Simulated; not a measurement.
{"formula": "NbMn2", "space_group": "P6_3/mmc", "property": "relaxed structure and ground state", "method": {"name": "r²SCAN+rVV10", "program": "dft", "in_general": "The crystal is relaxed with density functional theory in a plane-wave PAW code, using r²SCAN+rVV10, with spin. That is r²SCAN, a meta-GGA functional, with the nonlocal rVV10 term for dispersion forces. DFT starts from a learned potential's guess (PET-MAD or PET-OMat) where that lies near the starting structure, and from the starting structure too where the guess goes far. A few collinear magnetic orders are tried wherever a moment survives, and the relaxation keeps the starting symmetry unless such an order lowers it. All this is at 0 K, for perfectly ordered crystals, without zero-point energy, spin–orbit coupling or a Hubbard U.", "caveats": ["In our tests, without rVV10, r²SCAN made most magnetic metals' net moments too large, a few by over half. A weak moment can be several times too large, and even a large one may not be real."]}, "notes": ["In our tests, without rVV10, r²SCAN made most magnetic metals' net moments too large, a few by over half. A weak moment can be several times too large, and even a large one may not be real."], "caution": "Some of these results are doubtful; see the notes after them.", "structure": {"cell": {"a": 5.002, "c": 8.013}, "sites": [["Nb", "4f", "1/3", "2/3", 0.0687], ["Mn", "2a", 0, 0, 0], ["Mn", "6h", 0.8282, 0.6564, 0.25]], "relaxed_in": "r²SCAN+rVV10", "starting_structure": "a calculated one from the Materials Project", "before_relaxation": {"space_group": "P6_3/mmc", "cell": {"a": 5.088, "c": 7.937}, "sites": [["Nb", "4f", "1/3", "2/3", 0.0601], ["Mn", "2a", 0, 0, 0], ["Mn", "6h", 0.8302, 0.6604, 0.25]]}}, "values": {"volume_Å3_per_atom": 14.47, "density_g_per_cm3": 7.76, "formation_energy_eV_per_atom": -0.07, "cohesive_energy_eV_per_atom": 4.63, "band_gap_eV": 0.0, "magnetic_order": "antiferromagnetic", "net_spin_moment_μB_per_formula_unit": 0.0, "largest_atomic_spin_moment_μB": 2.91}, "notes_on_the_results": {"notes": ["Relaxed NbMn₂: space group P6_3/mmc, 12 atoms in the primitive cell, 14.47 Å³ per atom, 7.76 g/cm³", "Neighbours: Nb has 12 Mn (6 at 2.89, 3 at 2.91 and 3 at 2.94 Å) and 4 Nb (1 at 2.91 and 3 at 3.09 Å). Mn1 has 6 Mn at 2.50 Å and 6 Nb at 2.94 Å [icosahedron]. Mn2 has 6 Mn (2 at 2.42, 2 at 2.50 and 2 at 2.58 Å) and 6 Nb (4 at 2.89 and 2 at 2.91 Å) [icosahedron].", "Formation energy: −0.070 eV per atom, from bcc Nb (space group Im-3m) and antiferromagnetic δ-Mn (space group Im-3m, lower in r²SCAN+rVV10 than its usual form).", "Cohesive energy: 4.63 eV per atom, from free atoms. The elements' own are Nb 6.77, Mn 3.46. The calculated values leave out spin–orbit coupling, which lowers the cohesive energy of this crystal by 0.02 eV per atom, to 4.61. That estimate has only the changes in the elements' own cohesive energies.", "Magnetism: antiferromagnetic, with no net moment. Spins are opposed in 2/3 of the Mn2–Mn2 pairs at 2.42 Å and in all of the Mn1–Mn2 pairs at 2.50 Å. The moments within atomic spheres, whose radii are about 0.4 of each atom's shortest bond and so grow with it, are Mn1 ±2.82, Mn2 ±2.90 μB.", "This is the lowest state found from 31 collinear starts. On the structure relaxed from parallel spins, rougher runs with fewer k-points give the states these energies in meV per Mn, by the share of pairs that are opposed: this order (2/3 of Mn2–Mn2 at 2.44 Å, all of Mn1–Mn2 at 2.45 Å and none of Mn2–Mn2 at 4.19 Å), −41; none of Mn2–Mn2 at 2.44 Å, all of Mn1–Mn2 at 2.45 Å and none of Mn2–Mn2 at 4.19 Å, 0; 1/3 of Mn2–Mn2 at 2.44 Å, 5/6 of Mn1–Mn2 at 2.45 Å and 1/3 of Mn2–Mn2 at 4.19 Å, +1.4. With each relaxed and with the full k-points, this state lies 84 meV per Mn below the state that parallel spins led to. Some spins of a parallel start turned over by themselves, so there is no relaxed parallel state to compare with. The list leaves out further states, from +5.0 up.", "By our own fit to the orders' energies, the couplings compete. So a non-collinear order, which this search leaves out, may be lower.", "This order strains the crystal by up to 1.3% and shifts atoms by up to 0.08 Å, which is averaged out in the structure above.", "Band gap (r²SCAN+rVV10): none, so it is a metal. The density of states at the Fermi level, averaged over about 0.1 eV, is 0.77 per eV per atom."], "on_the_method": {"caveats": ["By our own fit to the orders' energies, the couplings compete. So a non-collinear order, which this search leaves out, may be lower."]}}, "run_times": {"this_calculation": ["r²SCAN+rVV10 single point, 4 runs (12 atoms, spin-polarised): from 29 s (245 k-points, light settings) to 59 s (240 k-points, light settings) on 4 vCPUs, summing to 2.9 min.", "r²SCAN+rVV10 single point (12 atoms, 245 k-points, spin-polarised, light settings): 3.3 min on 16 vCPUs (Intel Xeon).", "r²SCAN+rVV10 relaxation, with its SCF unconverged (12 atoms, 320 k-points, spin-polarised, 2 steps): 94 s on 16 vCPUs (AMD EPYC).", "r²SCAN+rVV10 relaxation (12 atoms, 320 k-points, spin-polarised, 11 steps): 8.3 min on 16 vCPUs (Intel Xeon).", "r²SCAN+rVV10 single point, 6 runs (12 atoms, light settings): from 10 s (245 k-points) to 48 s (245 k-points, spin-polarised) on 4 vCPUs, summing to 2.2 min.", "r²SCAN+rVV10 single point, 26 runs (spin-polarised): from 9 s (12 atoms, 245 k-points, light settings) to 68 s (24 atoms, 240 k-points) on 16 vCPUs, summing to 8.9 min.", "r²SCAN+rVV10 relaxation, 4 runs (spin-polarised): from 30 s (12 atoms, 320 k-points, 9 steps) to 1.9 min (12 atoms, 320 k-points, 7 steps) on 16 vCPUs, summing to 4.0 min.", "r²SCAN+rVV10 single point with band energies (24 atoms, 240 k-points, bands at 137 k-points, spin-polarised): 88 s on 16 vCPUs (Intel Xeon).", "Together these used 7.7 vCPU-hours."]}}